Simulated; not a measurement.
{"formula": "Sr2CaMoO6", "space_group": "Fm-3m", "property": "Bader charges", "method": {"name": "r²SCAN, with Bader's analysis of the density", "program": "our DFT code", "known_error": "In our tests on over 100 crystals, our DFT code's and VASP's mean charges of an element differed by 0.01 e in the median, and by about 0.3 e at most, in perchlorates, where our DFT code's match a calculation with all the electrons."}, "notes": ["A Bader charge is not an oxidation state: in a salt it's usually smaller, and in an alloy it also counts how the atoms share the space.", "Our own script averages the atoms' charges, and gives any maximum of the density on a bond between two like atoms of a non-metal or metalloid to those atoms.", "The remaining notes are on the crystal's structure and ground state.", "A real form can lie above another if it is made at high pressure or temperature. DFT can also misrank two forms, as r²SCAN puts rutile above anatase, and hcp Co above bcc.", "The gap in r²SCAN is typically 20 to 30% too narrow, by our tests."], "structure": {"cell": {"a": 8.247}, "sites": [["Sr", "8c", 0.25, 0.25, 0.25], ["Ca", "4a", 0, 0, 0], ["Mo", "4b", 0.5, 0.5, 0.5], ["O", "24e", 0.2689, 0, 0]], "relaxed_in": "r²SCAN", "starting_structure": "a calculated one from the Materials Project"}, "values": {"mean_charges_e": {"Sr": 1.67, "Ca": 1.54, "Mo": 2.92, "O": -1.3}, "mean_basin_volumes_Å3": {"Sr": 17.8, "Ca": 10.2, "Mo": 8.1, "O": 14.4}}, "ground_state": {"method": "r²SCAN", "program": "our DFT code", "energy_above_hull_meV_per_atom": 68, "magnetic_order": "none"}, "notes_on_the_results": {"notes": ["The remaining notes are on the crystal's structure and ground state.", "The crystal lies 68 meV per atom above another structure of this formula, a measured one (COD 1536764) in space group P2_1/c."]}, "run_times": {"this_property": ["Our DFT code, r²SCAN single point with Bader charges (10 atoms, 7×7×7 k-mesh): 9 s on 4 vCPUs (AMD EPYC)."]}}